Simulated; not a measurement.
{"formula": "Zr6Cu7Zn16", "space_group": "Fm-3m", "property": "vacancy", "of": {"defect": "Zn vacancy", "site": ["Zn", "32f", 0.12, 0.12, 0.12], "ends_as": "Cu on Zn's site beside a vacancy of Cu", "charge": 0}, "method": {"name": "r²SCAN supercell, relaxed in a fixed cell", "program": "dft", "known_error": "In 25 pure metals the vacancy's energy was 0.3 eV from the measured one on average and up to 1.1 eV off; no alloy or metallic compound was checked, and of magnetic compounds only two oxides, whose O vacancies were 0.3 and 0.9 eV too high."}, "notes": ["It is in a supercell of 58 atoms that repeats every 8.5 Å.", "In the compound the chemical potential of Zn is at most its element's, and wherever it is lower, the vacancy costs less by as much.", "An element's sites are numbered in the order in which the structure lists them."], "values": {"formation_energy_with_its_atom_put_in_its_element_eV": 1.18, "the_same_with_no_atom_moved_eV": 1.84, "element_as": "hcp Zn (space group P6_3/mmc)", "change_of_net_moment_muB": 0.0}, "structure": {"cell": {"a": 11.995}, "sites": [["Zr", "24e", 0.3033, 0, 0], ["Cu", "4a", 0, 0, 0], ["Cu", "24d", 0, 0.25, 0.25], ["Zn", "32f", 0.12, 0.12, 0.12], ["Zn", "32f", 0.3319, 0.3319, 0.3319]], "relaxed_in": "r²SCAN", "starting_structure": "a calculated one from the Materials Project"}, "ground_state": {"method": "r²SCAN", "program": "dft", "energy_above_hull_meV_per_atom": 0, "magnetic_order": "none"}, "notes_on_the_results": {"notes": ["Of the sites that DFT relaxed, the cheapest is Zn1.", "Relaxing moves the nearest atoms: 4 Cu by up to 2.41 Å inwards; 6 Zn by 0.07 Å inwards on average. One Cu atom moves into the empty site and leaves its own, so the defect is an antisite beside a vacancy of Cu. The distances that shorten by 0.4 Å or more, to under 3.6 Å, are 3 Cu–Zr from 3.64 to 2.92 Å, 3 Cu–Cu from 4.24 to 2.66 Å and 3 Cu–Zn from 4.90 to 2.70 Å.", "A learned potential (PET-OMat) gave DFT its first guesses. It also pushed the atoms around this vacancy to look for other minima, and the lowest that it reached in that way led DFT to the form that counts. Such a search can miss a still lower one. Also relaxed: Zn1 from its first guess, 0.51 eV higher (its largest move is Zr's 0.20 Å); Zn2, 0.62 eV higher (its largest move is Cu's 0.10 Å). That comparison is only on the relaxation's coarser k-points."]}, "run_times": {"this_property": ["The learned potential PET-OMat, relaxations of a supercell with a vacancy (57 atoms, 2 defect positions): 50 s on 16 vCPUs (AMD EPYC).", "r²SCAN relaxation in a fixed cell, 5 runs (25 k-points): from 54 s (58 atoms, 4 steps) to 98 s (57 atoms, 5 steps) on 16 vCPUs, summing to 6.8 min.", "r²SCAN single point, 10 runs: from 62 s (29 atoms, 400 k-points) to 7.4 min (57 atoms, 200 k-points) on 16 vCPUs, summing to 26 min.", "r²SCAN single point (29 atoms, 50 k-points): 26 s on 4 vCPUs (Intel Xeon).", "Together these used 8.9 vCPU-hours.", "Its runs, timed or not, include those on the perfect crystal, but not any shared ones behind its element's energy."]}}